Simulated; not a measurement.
{"formula": "La3PSe6", "space_group": "Cmc2_1", "property": "electric field gradients and quadrupole couplings", "method": {"name": "r²SCAN+rVV10", "program": "dft", "known_error": "In our tests on 74 crystals, 83 quadrupole couplings of various elements lay typically 10% from the measured ones, and within 25% four times in five, though small ones can be far off."}, "notes": ["The gradients are for atoms at rest. Vzz is the tensor's principal value of largest size. A coupling is the size of eQVzz/h, for the isotope's tabulated quadrupole moment Q (Stone, IAEA, INDC(NDS)-0833, 2021). A site's number counts its element's sites in the structure's order.", "The remaining notes are on the crystal's structure and ground state.", "The gap in r²SCAN+rVV10 is typically 20 to 30% too narrow, by our tests."], "caution": "Some of these results are doubtful; see the notes after them.", "values": {"sites": {"La1": {"Vzz_1e21_V_per_m2": -7.02, "asymmetry": 0.1, "Vzz_axis": "towards a neighbouring Se", "isotope": "139La", "quadrupole_coupling_size_MHz": 35.0, "highest_NQR_line_MHz": 7.49}, "La2": {"Vzz_1e21_V_per_m2": -12.8, "asymmetry": 0.89, "Vzz_axis": "at 17° to its shortest bond (to Se)", "isotope": "139La", "quadrupole_coupling_size_MHz": 64.0, "highest_NQR_line_MHz": 12.5}, "P": {"Vzz_1e21_V_per_m2": -6.87, "asymmetry": 0.16}, "Se1": {"Vzz_1e21_V_per_m2": 3.85, "asymmetry": 0.39}, "Se2": {"Vzz_1e21_V_per_m2": 33.0, "asymmetry": 0.04}, "Se3": {"Vzz_1e21_V_per_m2": 1.99, "asymmetry": 0.49}, "Se4": {"Vzz_1e21_V_per_m2": 36.8, "asymmetry": 0.15}}}, "structure": {"cell": {"a": 11.411, "b": 14.042, "c": 7.535}, "sites": [["La", "4a", 0, 0.1045, 0], ["La", "8b", 0.1868, 0.3999, 0.0688], ["P", "4a", 0, 0.3186, 0.6541], ["Se", "4a", 0, 0.2813, 0.2193], ["Se", "4a", 0, 0.4698, 0.794], ["Se", "8b", 0.161, 0.0228, 0.2853], ["Se", "8b", 0.1595, 0.2454, 0.7796]], "relaxed_in": "r²SCAN+rVV10", "starting_structure": "a calculated one from the Alexandria database"}, "ground_state": {"method": "r²SCAN+rVV10", "program": "dft", "energy_above_hull_meV_per_atom": 133, "magnetic_order": "none"}, "notes_on_the_results": {"notes": ["Where the asymmetry is near 1, Vzz's sign and axis say little."]}, "run_times": {"this_property": ["r²SCAN+rVV10 single point with electric field gradients (20 atoms, 72 k-points): 40 s on 16 vCPUs (Intel Xeon)."]}}